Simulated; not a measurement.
{"formula": "C6H16Cl2N4O10", "space_group": "P2_1/c", "property": "band gap", "method": {"name": "HSE06, without phonons or spin–orbit coupling, but for the values that name the coupling", "program": "dft", "known_error": "In our tests on crystals of molecules or rare-gas atoms, HSE06's gap was 2 to 4.6 eV narrower than our G₀W₀'s and 3.8 narrower than one measured band gap, though 0.3 above one edge of absorption."}, "values": {"band_gap_eV": 5.34, "gap_type": "direct", "valence_top_at": "Γ", "conduction_bottom_at": "Γ", "least_direct_gap_eV": 5.34, "band_gap_with_spin_orbit_eV": 5.34}, "structure": {"cell": {"a": 8.295, "b": 7.508, "c": 13.518, "beta": 127.6}, "sites": [["C", "4e", 0.0788, 0.0754, 0.0269], ["C", "4e", 0.1676, 0.1354, 0.629], ["C", "4e", 0.356, 0.1507, 0.764], ["H", "4e", 0.0798, 0.6914, 0.4229], ["H", "4e", 0.0722, 0.0264, 0.6188], ["H", "4e", 0.2194, 0.1066, 0.5735], ["H", "4e", 0.2236, 0.0754, 0.8504], ["H", "4e", 0.2192, 0.2061, 0.3284], ["H", "4e", 0.4338, 0.1943, 0.9407], ["H", "4e", 0.4507, 0.2378, 0.2766], ["H", "4e", 0.4463, 0.0294, 0.7938], ["O", "4e", 0.1186, 0.5339, 0.8007], ["O", "4e", 0.2136, 0.7305, 0.7069], ["O", "4e", 0.2188, 0.0741, 0.0187], ["O", "4e", 0.3106, 0.7075, 0.4079], ["O", "4e", 0.4624, 0.5506, 0.8786], ["N", "4e", 0.0461, 0.2035, 0.0813], ["N", "4e", 0.3033, 0.1796, 0.8504], ["Cl", "4e", 0.278, 0.651, 0.8226]], "relaxed_in": "r²SCAN+rVV10", "starting_structure": "a measured one from the Crystallography Open Database"}, "ground_state": {"method": "r²SCAN+rVV10", "program": "dft", "energy_above_hull_meV_per_atom": 547, "band_gap_eV": 4.02, "magnetic_order": "none"}, "notes_on_the_results": {"notes": ["Spin–orbit coupling doesn't change the gap in r²SCAN on this structure, and so is taken not to change HSE06's.", "The remaining notes are on the crystal's structure and ground state.", "Its volume ends 6% smaller than in the measured structure from which it began. The calculation leaves out thermal and zero-point expansion."]}, "run_times": {"this_property": ["HSE06 single point with band energies (76 atoms, 8 k-points, bands at 4 k-points): 37 s on 16 vCPUs (Intel Xeon).", "r²SCAN single point, 2 runs (76 atoms): 12 s (75 k-points) and 14 s (18 k-points) on 16 vCPUs.", "r²SCAN single point with band energies, 2 runs (76 atoms, 18 k-points): 16 s (bands at 18 k-points) and 42 s (bands at 59 k-points) on 16 vCPUs.", "r²SCAN+SOC single point with band energies (76 atoms, 18 k-points, with a search for the band edges over many further k-points): 54 s on 16 vCPUs (Intel Xeon).", "Together these used 47 vCPU-minutes.", "Of these, the runs added for a study of the band edges with spin–orbit coupling (methods run: r²SCAN, r²SCAN+SOC) used 37 vCPU-minutes.", "A calculation may also rest on runs that weren't added for it."]}}